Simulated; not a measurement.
{"subject": "Diffusion of one Ta adatom on bare GaN(10-10)", "series": ["Adatoms on bare GaN(10-10), in which the adatom changes", "Ta adatoms on bare faces of compounds and semiconductors, in which the substrate changes"], "substrate": "The cell has Ga₄₈N₄₈ and one adatom, in 10.85 × 10.35 Å at 118°, and is 24.6 Å high. The slab was cut from the bulk crystal, with 4 bilayers and a bare, relaxed back. The lowest 2 are held. Its lattice constants are r²SCAN+rVV10's. The clean slab was relaxed in each semilocal method, also from one random shake, which found nothing lower by over 0.02 eV.", "method": {"r²SCAN+rVV10": "Plane-wave PAW in the DFT code, with a cutoff of 510 eV (the middle of a smooth one), 2 × 2 k-points centred on Γ, Gaussian smearing of 0.01 eV extrapolated to zero, and a dipole correction. Spin is collinear, with a free moment. Each site and saddle is converged to 0.03 eV/Å on DFT's own forces, and each saddle's DFT curvature along its path is negative or nearly zero, unless a doubt says otherwise. Forces had an SCF tolerance of 1e-6 eV an atom, which is looser than the default. Each energy had the default, and the program's search for lower electronic states.", "rev-vdW-DF2": "Converged in the same way in the same cell, with a cutoff of 510 eV. Its points began at r²SCAN+rVV10's, and it had no search of its own for other sites or paths.", "PBEsol": "Converged in the same way in the same cell, with a cutoff of 510 eV. r²SCAN+rVV10's points didn't give its barriers, so it had a search of its own, from those paths.", "HSE06+D3(BJ)": "Single points on r²SCAN+rVV10's structures, at 510 eV, with the search for lower electronic states. D3 has its published weights, under which its coefficients can jump along a path, so the barriers are HSE06's without it. Only each route's highest saddle was repeated.", "search": "The learned potential PET-MAD-S v1.6.0 and then PET-OMat-S v1.0.0, corrected to this case's 55 r²SCAN+rVV10 points, proposed the structures. From 18 unlike places it found 5 sites and traced 9 paths between sites. Exchange with the surface's atoms isn't covered. Every energy here is DFT's, but which sites a saddle joins, and the stability of each point in other directions, rest on that corrected potential. Routes that stop at a minimum beneath the surface weren't sought.", "left_out": "The energies have no zero-point or thermal part, and no spin–orbit coupling. The cell is neutral, and the surface has no defects but those named."}, "known_errors": ["Against 87 measured barriers on flat faces, mostly of metals, r²SCAN+rVV10's median error is 26% (0.08 eV), more often too high than too low, which misses our mark of 20%. Between cases that share an adatom or a substrate and differ by over 0.1 eV, it has the right order in 169 of 186 pairs, with a mean error of 47% of the mean difference. The measurements have errors too, and those of different laboratories sometimes differ severalfold. Only 9 of them aren't on metals (Ge(001), Si(001), TiO2(110), graphene), and there the median error is 31% (0.09 eV), or 26% in PBEsol.", "Against 26 measured adsorption energies of metal atoms, nearly all on metals, r²SCAN+rVV10's median error is 26% (0.53 eV; always guessing the measured median gives 15%), and it binds too strongly in 21. That misses our mark of 10%.", "A harder search from other starts, begun on another potential, was made for 19 random cases of this sort (4 slower ones, on the less symmetric faces above all, had not ended, and may do worse). It changed 1 of 18 barriers by over 0.03 eV (+0.12 eV), and 3 more had a value in only one of the searches. Rearranged structures are only met by chance, and it met one over 0.1 eV below the usual search's lowest in 4 of those cases. In one its lowest site was 0.1 eV (3%) lower.", "Thicker or wider slabs of this sort weren't tried with an adatom."], "meanings": "An adsorption energy is from the clean slab and the free atom, and is negative where the atom binds. A barrier for hopping is the highest saddle on the lowest route that was found from the adatom's lowest site to a copy of it, less that site's energy. A structure counts as rearranged, and not as a site, if an atom of the slab has left its place, or if the adatom lies over 2 Å below where it would touch the slab from above (by covalent radii).", "doubts": ["Some of these results are doubtful; see the notes after them."], "energies_eV": {"barrier for hopping, in the easiest direction": {"r²SCAN+rVV10": 1.82, "rev-vdW-DF2": 1.967, "PBEsol": 2.027, "HSE06": 1.728}, "barrier for hopping, in any other direction": {"r²SCAN+rVV10": 4.227, "rev-vdW-DF2": 4.637, "PBEsol": 4.546, "HSE06": 4.262}, "adsorption energy": {"r²SCAN+rVV10": -6.119, "rev-vdW-DF2": -6.28, "PBEsol": -6.537, "HSE06+D3(BJ)": -5.899}, "adsorption energy in the rearranged structure": {"r²SCAN+rVV10": -7.602}}, "agreement_between_methods": ["The barrier for hopping spans 0.299 eV among these 4 methods, or 16% of their mean size.", "The adsorption energy spans 0.638 eV among these 4 methods, or 10% of their mean size.", "They agree on the sign of each energy that more than one of them gives."], "routes_in_r²SCAN+rVV10": {"barrier for hopping, in the easiest direction": "The route runs along [1-210]. On the corrected potential the route has 4 moves, of 0.9, 1.2, 1.4 and 0.9 Å, and advances by (-2.8, -1.5) Å.", "barrier for hopping, in any other direction": "The route runs across [1-210]. On the corrected potential the route has 4 moves, of 3.1, 1.0, 0.7 and 0.9 Å, and advances by (2.5, -4.6) Å."}, "sites_and_saddles_in_r²SCAN+rVV10": {"lowest site": {"nearest_neighbours_A": "2 N at 1.92, 1 Ga at 2.61, 2 Ga at 2.63", "height_over_the_clean_slab's_outermost_atom_A": 1.23, "most_displaced_atom_of_the_slab": "Ga, by 0.77 Å", "adatom's_Bader_charge_e": 1.57, "adatom's_Hirshfeld_moment_muB": 0.87, "cell's_moment_muB": 1.0, "highest_filled_and_lowest_empty_level_at_the_sampled_k_points_from_the_vacuum_eV": {"r²SCAN+rVV10": [-4.68, -3.66], "HSE06+D3(BJ)": [-4.82, -3.25]}, "atoms_around_the_adatom_A": "Ta 0.00 0.00 0.00; N 0.95 1.25 -1.10; N -1.57 -0.11 -1.10; Ga -0.58 1.07 -2.31; Ga 2.28 -0.94 -0.93; Ga -0.45 -2.42 -0.93; N 1.06 -1.95 -2.17; N -1.48 2.73 -2.20; Ga 2.27 2.38 -2.00; Ga -3.23 -0.60 -2.00; N -0.20 0.36 -4.02"}, "saddle of the hop in the easiest direction": {"energy_over_the_lowest_site_eV": 1.82, "nearest_neighbours_A": "1 N at 1.79", "height_over_the_clean_slab's_outermost_atom_A": 1.61, "most_displaced_atom_of_the_slab": "Ga, by 0.71 Å", "adatom's_Bader_charge_e": 0.93, "adatom's_Hirshfeld_moment_muB": 2.15, "cell's_moment_muB": 3.0, "highest_filled_and_lowest_empty_level_at_the_sampled_k_points_from_the_vacuum_eV": {"r²SCAN+rVV10": [-4.0, -3.44], "HSE06+D3(BJ)": [-4.05, -3.03]}, "adatom's_rough_share_of_the_motion_along_the_path": 0.91, "atoms_around_the_adatom_A": "Ta 0.00 0.00 0.00; N -0.62 -0.05 -1.68; Ga 0.61 -2.18 -1.32; Ga 0.65 1.18 -2.58; N 2.25 1.24 -1.58; Ga -2.31 -0.45 -2.52; Ga 3.12 -0.35 -1.87; Ga -2.05 2.67 -1.60; N 2.13 -1.81 -2.53; N -0.33 2.82 -2.55; N -3.29 -1.76 -1.62; N -0.60 -3.27 -2.45"}, "saddle of the hop in another direction": {"energy_over_the_lowest_site_eV": 4.227, "nearest_neighbours_A": "1 N at 2.47, 1 Ga at 2.49, 1 Ga at 2.57", "height_over_the_clean_slab's_outermost_atom_A": 1.65, "most_displaced_atom_of_the_slab": "Ga, by 0.33 Å", "adatom's_Bader_charge_e": 0.6, "adatom's_Hirshfeld_moment_muB": 2.51, "cell's_moment_muB": 3.0, "highest_filled_and_lowest_empty_level_at_the_sampled_k_points_from_the_vacuum_eV": {"r²SCAN+rVV10": [-4.73, -3.54], "HSE06+D3(BJ)": [-4.9, -3.16]}, "adatom's_rough_share_of_the_motion_along_the_path": 0.83, "atoms_around_the_adatom_A": "Ta 0.00 0.00 0.00; N 0.18 -0.46 -2.42; Ga -1.74 -0.67 -1.64; Ga 1.35 1.02 -1.94; N 0.35 2.53 -1.64; N -2.46 1.05 -1.66; Ga 1.11 -2.18 -2.43; Ga -1.35 2.31 -2.46; N 2.81 -1.97 -1.64; N 0.02 -3.50 -1.64; N 3.08 1.05 -2.61"}, "other site 1": {"energy_over_the_lowest_site_eV": 1.794, "nearest_neighbours_A": "1 N at 1.79", "height_over_the_clean_slab's_outermost_atom_A": 1.69, "most_displaced_atom_of_the_slab": "Ga, by 0.72 Å", "adatom's_Bader_charge_e": 0.91, "adatom's_Hirshfeld_moment_muB": 2.2, "cell's_moment_muB": 3.0, "highest_filled_and_lowest_empty_level_at_the_sampled_k_points_from_the_vacuum_eV": {"r²SCAN+rVV10": [-3.87, -3.2]}, "atoms_around_the_adatom_A": "Ta 0.00 0.00 0.00; N -0.13 0.20 -1.77; Ga 1.05 -1.97 -1.39; Ga 1.14 1.42 -2.62; Ga -1.84 -0.20 -2.61; N 2.76 1.51 -1.68; N -2.80 -1.51 -1.69; Ga -1.60 2.90 -1.67; N 2.59 -1.56 -2.56; N -0.14 -3.04 -2.55; N 0.14 3.06 -2.59; N -2.67 1.53 -2.59; Ga 3.60 -0.09 -1.94; Ga -1.92 -3.09 -1.94"}, "rearranged structure": {"energy_over_the_lowest_site_eV": -1.484, "nearest_neighbours_A": "1 N at 1.86, 1 N at 1.93, 1 N at 1.99", "height_over_the_clean_slab's_outermost_atom_A": 0.06, "most_displaced_atom_of_the_slab": "Ga, by 3.21 Å, with its neighbours 1 N at 2.04, 1 Ga at 2.67 Å", "adatom's_Bader_charge_e": 1.99, "adatom's_Hirshfeld_moment_muB": 0.69, "cell's_moment_muB": 1.0, "highest_filled_and_lowest_empty_level_at_the_sampled_k_points_from_the_vacuum_eV": {"r²SCAN+rVV10": [-4.58, -4.28]}, "atoms_around_the_adatom_A": "Ta 0.00 0.00 0.00; N -0.85 1.65 -0.16; N -1.08 -1.25 -1.00; N 1.75 0.29 -0.90; N 1.54 -2.68 -0.08; Ga -0.15 -2.98 -0.90; Ga -2.74 -1.47 0.32; Ga -2.61 1.56 -0.96; Ga 2.72 -1.44 -0.87; Ga -1.39 -0.65 -2.83; Ga 0.21 3.11 -0.88; Ga 1.40 0.87 -2.82; Ga 2.79 1.77 -0.26; N -3.69 0.31 -0.09; N 0.33 -0.46 -3.71; N -2.30 1.06 -2.82; N 1.88 3.32 -0.05; N 0.49 2.58 -2.78; Ga -3.64 0.45 1.95"}}, "in_the_other_searches": {"PBEsol": {"lowest site": {"nearest_neighbours_A": "2 N at 1.91, 1 Ga at 2.60, 2 Ga at 2.63", "size_of_the_adatom's_moment_muB": 0.83}, "saddle of the easiest hop": {"nearest_neighbours_A": "1 N at 1.78", "size_of_the_adatom's_moment_muB": 2.13}}}, "clean_surface": {"band_edges_on_a_Γ_centred_2x2_mesh_from_the_vacuum_eV": {"r²SCAN+rVV10": [-5.87, -3.9], "HSE06+D3(BJ)": [-6.27, -3.46]}, "the_same_at_the_k_points_of_the_adatom's_runs,_which_can_miss_the_edges": {"r²SCAN+rVV10": [-5.87, -3.91], "HSE06+D3(BJ)": [-6.27, -3.46]}}, "free_atom": {"moment_muB": {"r²SCAN+rVV10": 3.0, "rev-vdW-DF2": 3.0, "PBEsol": 3.0, "HSE06+D3(BJ)": 3.0}}, "notes_on_the_results": {"doubts": ["The search met a structure in which the atom has gone beneath the surface, or displaced or reacted with its atoms, and which is 1.48 eV lower in r²SCAN+rVV10 and 1.36 eV lower in PBEsol. So any barriers are those of a metastable adatom, and the barrier to that structure, which wasn't calculated, may be lower.", "In r²SCAN+rVV10 a path between sites that is lower than the hop leads down into a rearranged structure, on the corrected potential. It wasn't counted as a hop, so the atom may well sink or react before it hops, and no rates are given.", "In r²SCAN+rVV10, rev-vdW-DF2, PBEsol and HSE06+D3(BJ) the spin differs between a site and its saddle. The barrier assumes that it changes freely, and a crossing of the two states elsewhere on the path could lie higher."]}, "run_times": ["r²SCAN+rVV10 relaxation of a clean slab (96 atoms): 100 s on 16 vCPUs (AMD EPYC).", "search for sites and paths on the learned potential PET-MAD-S v1.6.0 (97 atoms): 445 s on 8 vCPUs (Intel Xeon).", "r²SCAN+rVV10 single points that steer the search in the DFT code, 12 runs (97 atoms): 114 to 1,001 s each on 16 vCPUs (AMD EPYC, AMD EPYC 9755, Intel Xeon, Intel Xeon 6975P-C).", "search for sites and paths on the learned potential PET-OMat-S v1.0.0, corrected to the DFT points so far, 10 runs (97 atoms): 347 to 1,275 s each on 8 vCPUs (AMD EPYC, Intel Xeon).", "r²SCAN+rVV10 points that settle a minimum, and its search for lower states, in the DFT code, 4 runs (97 atoms): 341 to 1,866 s each on 16 vCPUs (Intel Xeon).", "r²SCAN+rVV10 points that settle a saddle, and its search for lower states, in the DFT code, 3 runs (97 atoms): 674 to 1,600 s each on 16 vCPUs (Intel Xeon, Intel Xeon 6975P-C).", "r²SCAN+rVV10 single point of a clean slab, with the search for lower states, in the DFT code (96 atoms): 75 s on 16 vCPUs (AMD EPYC).", "r²SCAN+rVV10 states of a free atom in the DFT code (1 atoms): 64 s on 8 vCPUs (AMD EPYC).", "r²SCAN+rVV10 single point of a clean slab, for its band edges, in the DFT code (96 atoms): 11 s on one H200.", "r²SCAN+rVV10 single points for the adatom's vibrations in the DFT code, 3 runs (97 atoms): 402 to 766 s each on 16 vCPUs (AMD EPYC, Intel Xeon, Intel Xeon Platinum 8488C).", "rev-vdW-DF2 relaxation of a clean slab, 2 runs (96 atoms): 28 to 140 s each on 16 vCPUs (AMD EPYC).", "rev-vdW-DF2 single point of a clean slab, with the search for lower states, in the DFT code (96 atoms): 91 s on 16 vCPUs (AMD EPYC).", "rev-vdW-DF2 states of a free atom in the DFT code (1 atoms): 44 s on 8 vCPUs (AMD EPYC).", "rev-vdW-DF2 points that settle a saddle, and its search for lower states, in the DFT code, 2 runs (97 atoms): 726 to 1,268 s each on 16 vCPUs (Intel Xeon).", "rev-vdW-DF2 points that settle a minimum, and its search for lower states, in the DFT code (97 atoms): 236 s on 16 vCPUs (AMD EPYC).", "PBEsol relaxation of a clean slab, 2 runs (96 atoms): 22 to 100 s each on 16 vCPUs (AMD EPYC).", "PBEsol single point of a clean slab, with the search for lower states, in the DFT code (96 atoms): 62 s on 16 vCPUs (AMD EPYC).", "PBEsol states of a free atom in the DFT code (1 atoms): 22 s on 8 vCPUs (AMD EPYC).", "PBEsol points that settle a saddle, and its search for lower states, in the DFT code, 6 runs (97 atoms): 329 to 4,013 s each on 16 vCPUs (AMD EPYC, Intel Xeon).", "PBEsol points that settle a minimum, and its search for lower states, in the DFT code, 4 runs (97 atoms): 321 to 709 s each on 16 vCPUs (AMD EPYC, Intel Xeon, Intel Xeon Platinum 8488C).", "PBEsol single points that steer the search in the DFT code, 6 runs (97 atoms): 118 to 446 s each on 16 vCPUs (AMD EPYC, Intel Xeon).", "search for sites and paths on the learned potential PET-OMat-S v1.0.0, corrected to the DFT points so far (97 atoms): 656 s on 16 vCPUs (AMD EPYC).", "HSE06+D3(BJ) single point of a clean slab, with the search for lower states, in the DFT code (96 atoms): 38 s on one H200.", "HSE06+D3(BJ) states of a free atom in the DFT code (1 atoms): 63 s on 8 vCPUs (AMD EPYC).", "HSE06+D3(BJ) single point of a clean slab, for its band edges, in the DFT code (96 atoms): 11 s on one H200.", "HSE06+D3(BJ) single points, with the search for lower states, in the DFT code (97 atoms): 4,955 s on 32 vCPUs (AMD EPYC 9755)."]}